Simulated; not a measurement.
{"material": "AlN with Ca on 8.33% of the cation sites and Hf on 8.33% of the cation sites, stress-free", "series": ["AlN with 4 X on cation sites and 4 Hf on cation sites, in a cell of 48 formula units, stress-free: the element X changes", "AlN with 4 Ca on cation sites and 4 X on cation sites, in a cell of 48 formula units, stress-free: the element X changes", "AlN with n Ca on cation sites and n Hf on cation sites, in a cell of 48 formula units, stress-free: the number n changes", "Wurtzites with 4 Ca on cation sites and 4 Hf on cation sites, in a cell of 48 formula units, stress-free: the host changes"], "method": "Plane-wave PAW DFT in our DFT code, with static nuclei, in a neutral periodic cell of 48 formula units, Al40Ca4Hf4N48. Structures were searched with the learned potential PET-MAD, which also proposed the steps, and relaxed on r²SCAN+rVV10's forces at the k-point (¼, ¼, ¼). Values in r²SCAN, PBEsol and LDA are each relaxed again in that functional, on its own lattice, and HSE06's are single points on the r²SCAN+rVV10 structures. Energies, gaps and charges are taken on four k-points that include Γ, after a search for lower electronic states, which also tries spin in the main method, and in the others if the gap is narrow. A gap is between the last filled and the first empty level there, a defect's included. The smooth cutoff is centred at 570 eV, or 510 eV in HSE06. The cell's size and c/a are free, and it keeps its hexagonal shape. The cations are in one fixed quasi-random arrangement. Coordinations are Hoppe's effective ones, with their weighted bond lengths. The dopants' and vacancies' sites aren't searched again in the reversed state, so it can differ in energy. Uniform reversal is a climbing elastic band on which the columns of atoms along c are held in step. The atoms are otherwise free. A barrier is its top over the starting state. That top wasn't tested for a second unstable direction, so a lower way may lie beside it. The polarisation is half the charge that a reversal moves along c, by Berry phases. Those phases, and the images' and the reversed state's energies, are at (¼, ¼, ¼). The steepest slope is the field along c at which the band's own path would run downhill throughout. Nothing is relaxed in a field, so it only estimates the intrinsic coercive field. Real films switch by nuclei and moving walls, at lower fields. The free path holds no atoms, and its barrier depends on the cell's size. It was searched with PET-MAD, on which its way between the saddles rests. The other methods have only the saddle that is highest in the main one.", "known_errors": ["The checks against measurements give mean differences, for r²SCAN+rVV10 unless another method is named. Our marks were set beforehand. A value's is in brackets, and changes between compositions or stresses have to be within 50% of their size, with 80% going the right way.", "The polarisation, against the remanent one of AlScN, AlBN, AlYN, AlGdN, GaScN and ZnMgO films: 7% off on 15 values (mark 10%); the changes are 37% off; 6 of 6 go the right way. This met our marks.", "The steepest slope of a uniform reversal's energy against its polarisation, in stress-free cells, against alloy films' coercive fields: 4.0 times as large on 9 values (mark 50%). This missed our marks. In clamped AlScN it's 6 times. Films switch by nuclei and moving walls.", "That slope's relative changes, against those of coercive fields: the changes are 39% off; 12 of 14 go the right way. This met our marks.", "Barriers have no measured values. Other dopants weren't checked, nor the effects of vacancies.", "VASP's r²SCAN+rVV10 differs by 1% on 6 barriers (of 228 meV per formula unit on average).", "In undoped crystals, on 24 barriers (of 409 meV per formula unit on average), the differences from the RPA are 3% for r²SCAN+rVV10, 4% for r²SCAN, 8% for PBEsol, 4% for LDA and 2% for HSE06.", "The free path is searched twice, the second time harder, and the lower sound one is kept. ", "Our DFT code warns that the Berry phases' mesh is coarse, but 2×2×4 k-points changed 7 polarisations by 0.2% at most.", "Another quasi-random arrangement of the dopants changed 12 uniform barriers by 4% on average, and 19 meV per formula unit at most."], "starting_state": {"r²SCAN+rVV10": {"a_A": 3.203, "c_A": 5.043, "c_over_a": 1.575, "mean_u": 0.3866, "least_and_most_buckling_of_a_column_A": [0.25, 0.67], "volume_per_cation_site_A3": 22.4, "by_element": {"Al": {"coordination": 3.9, "bond_A": 1.901, "bader_charge_e": 2.49}, "Ca": {"coordination": 4.0, "bond_A": 2.249, "bader_charge_e": 1.43}, "Hf": {"coordination": 4.1, "bond_A": 2.051, "bader_charge_e": 2.33}, "N": {"coordination": 3.7, "bond_A": 1.917, "bader_charge_e": -2.39}}}, "gap_eV": {"r²SCAN+rVV10": 2.89, "HSE06": 3.71}}, "uniform_reversal": {"by the layered hexagonal structure": {"motion": "Each buckled layer flattens, and buckles the other way.", "barrier_meV_per_formula_unit": {"r²SCAN+rVV10": 191.1, "r²SCAN": 201.1, "PBEsol": 151.7, "LDA": 148.0, "HSE06": 189.0}, "polarisation_uC_per_cm2": {"r²SCAN+rVV10": 122.4, "r²SCAN": 122.3, "PBEsol": 121.3, "LDA": 122.9}, "steepest_slope_as_a_field_there_and_back_MV_per_cm": {"r²SCAN+rVV10": [24.0, 22.0], "r²SCAN": [25.0, 23.0], "PBEsol": [19.9, 18.0], "LDA": [20.0, 18.0]}, "reversed_state's_energy_meV_per_formula_unit": {"r²SCAN+rVV10": 15.9, "r²SCAN": 15.9, "PBEsol": 14.8, "LDA": 15.0}, "r²SCAN+rVV10": {"anions'_mean_travel_against_the_cations_A": 1.14, "effective_charge_of_an_anion_over_that_travel_e": -3.0, "images": {"charge_switched_uC_per_cm2": [0.0, 7.2, 17.6, 33.2, 55.9, 87.2, 134.2, 162.1, 190.3, 210.9, 225.8, 236.6, 244.8], "energy_meV_per_formula_unit": [0.0, 12.0, 44.9, 95.6, 149.7, 184.4, 191.0, 184.4, 150.8, 102.5, 57.7, 27.1, 15.9], "largest_force_left_eV_per_A": 0.05}}, "top": {"r²SCAN+rVV10": {"a_A": 3.376, "c_A": 4.302, "c_over_a": 1.274, "mean_u": 0.5102, "least_and_most_buckling_of_a_column_A": [-0.05, -0.03], "volume_per_cation_site_A3": 21.23, "by_element": {"Al": {"coordination": 4.4, "bond_A": 1.957, "bader_charge_e": 2.51}, "Ca": {"coordination": 4.9, "bond_A": 2.223, "bader_charge_e": 1.39}, "Hf": {"coordination": 4.8, "bond_A": 2.084, "bader_charge_e": 2.36}, "N": {"coordination": 4.3, "bond_A": 1.977, "bader_charge_e": -2.4}}}, "gap_eV": {"r²SCAN+rVV10": 2.47, "HSE06": 3.25}}}}, "lowest_free_path_found": {"search": "PET-MAD relaxed 10 paths, towards 1 reversed state. The one that was kept, by its r²SCAN+rVV10 top, began as the route by the layered hexagonal structure, taken by single columns. It has 21 high summits in PET-MAD, of which r²SCAN+rVV10 refined 1.", "barrier_meV_per_formula_unit": {"r²SCAN+rVV10": 72.8, "r²SCAN": 69.9, "PBEsol": 69.7, "LDA": 72.4, "HSE06": 68.9}, "r²SCAN+rVV10": {"barrier_eV_per_cell": 3.49, "barrier_over_the_lowest_uniform_one": 0.38, "columns_at_the_top": {"under a fifth of the way": 9, "on their way": 1, "over four fifths of the way": 14}}, "top": {"r²SCAN+rVV10": {"a_A": 3.22, "c_A": 5.067, "c_over_a": 1.574, "mean_u": 0.5195, "least_and_most_buckling_of_a_column_A": [-0.69, 0.66], "volume_per_cation_site_A3": 22.74, "by_element": {"Al": {"coordination": 3.9, "bond_A": 1.897, "bader_charge_e": 2.49}, "Ca": {"coordination": 4.0, "bond_A": 2.257, "bader_charge_e": 1.44}, "Hf": {"coordination": 4.1, "bond_A": 2.054, "bader_charge_e": 2.34}, "N": {"coordination": 3.7, "bond_A": 1.913, "bader_charge_e": -2.39}}}, "gap_eV": {"r²SCAN+rVV10": 3.1, "HSE06": 3.9}}}, "changes": {"from": "AlN, stress-free", "the barrier to uniform reversal by the layered hexagonal structure, in meV per formula unit": {"r²SCAN+rVV10": -35.1, "r²SCAN": -33.7, "PBEsol": -42.8, "LDA": -46.1, "HSE06": -34.6, "methods_agree_on_the_sign": "yes"}, "the barrier on the lowest free path found, in meV per formula unit": {"r²SCAN+rVV10": -22.2, "r²SCAN": -21.5, "PBEsol": -22.8, "LDA": -23.6, "HSE06": -23.1, "methods_agree_on_the_sign": "yes"}, "the polarisation that reverses by the layered hexagonal structure, in μC/cm²": {"r²SCAN+rVV10": -12.6, "r²SCAN": -12.4, "PBEsol": -12.5, "LDA": -13.1, "methods_agree_on_the_sign": "yes"}}, "r²SCAN+rVV10_structure_at_the_top_by_the_layered_hexagonal_structure": {"cell_A": [[10.127, 0.0, 0.0], [0.0, 11.693, 0.0], [0.0, 0.0, 8.604]], "fractional_positions": {"Al": "0.0015 0.0000 0.9693; 0.1622 0.2459 0.9707; 0.9987 0.1635 0.2172; 0.1620 0.4104 0.2093; 0.9953 0.0005 0.4681; 0.1587 0.2488 0.4671; 0.9986 0.1651 0.7205; 0.1564 0.4065 0.7276; 0.0035 0.5024 0.9607; 0.1555 0.7584 0.9590; 0.0022 0.6690 0.2190; 0.1615 0.9225 0.2196; 0.9989 0.5019 0.4778; 0.1543 0.7547 0.4785; 0.9970 0.6667 0.7190; 0.1579 0.9227 0.7173; 0.3274 0.9980 0.9696; 0.4999 0.2461 0.9724; 0.3298 0.1698 0.2142; 0.5003 0.4087 0.2150; 0.5023 0.2462 0.4661; 0.3292 0.1656 0.7244; 0.3300 0.4927 0.9597; 0.5019 0.7532 0.9509; 0.4984 0.9238 0.2198; 0.5089 0.7549 0.4873; 0.5045 0.9229 0.7174; 0.8339 0.2503 0.9575; 0.6676 0.1653 0.2219; 0.6732 0.9975 0.4689; 0.8338 0.2455 0.4797; 0.6671 0.1619 0.7162; 0.8402 0.4178 0.7181; 0.6696 0.5020 0.9556; 0.8430 0.7507 0.9596; 0.8396 0.9192 0.2191; 0.6723 0.5010 0.4841; 0.8409 0.7544 0.4783; 0.6788 0.6724 0.7178; 0.8384 0.9184 0.7184", "Ca": "0.3314 0.0055 0.4706; 0.5114 0.4046 0.7257; 0.3291 0.6733 0.7219; 0.6693 0.0003 0.9704", "Hf": "0.3279 0.6694 0.2158; 0.3282 0.4873 0.4778; 0.8374 0.4130 0.2207; 0.6703 0.6719 0.2215", "N": "0.9990 0.0043 0.2237; 0.1589 0.2487 0.2181; 0.9981 0.1650 0.4759; 0.1468 0.4090 0.4722; 0.9970 0.0050 0.7248; 0.1597 0.2460 0.7302; 0.9947 0.1663 0.9727; 0.1610 0.4137 0.9759; 0.0096 0.5063 0.2246; 0.1556 0.7575 0.2218; 0.9989 0.6630 0.4748; 0.1440 0.9100 0.4710; 0.0015 0.5003 0.7246; 0.1405 0.7635 0.7273; 0.9999 0.6632 0.9740; 0.1615 0.9188 0.9780; 0.3296 0.0040 0.2087; 0.4999 0.2453 0.2225; 0.3287 0.1960 0.4728; 0.5152 0.4131 0.4594; 0.3268 0.9994 0.7389; 0.4999 0.2209 0.7271; 0.3294 0.1705 0.9769; 0.5015 0.4190 0.9885; 0.3281 0.4876 0.2218; 0.5000 0.7604 0.2283; 0.3311 0.6691 0.4670; 0.5180 0.9102 0.4743; 0.3137 0.4837 0.7248; 0.5250 0.7592 0.7218; 0.3335 0.6627 0.9779; 0.4805 0.9070 0.9747; 0.6706 0.9998 0.2379; 0.8363 0.2416 0.2300; 0.6691 0.1678 0.4700; 0.8358 0.4169 0.4787; 0.6754 0.0004 0.7076; 0.8335 0.2524 0.7188; 0.6705 0.1890 0.9792; 0.8387 0.4179 0.9693; 0.6612 0.4969 0.2242; 0.8458 0.7545 0.2293; 0.6731 0.6658 0.4772; 0.8379 0.9153 0.4727; 0.6921 0.5127 0.7258; 0.8386 0.7523 0.7195; 0.6722 0.6694 0.9703; 0.8564 0.9047 0.9760"}}, "run_times": ["one route's r²SCAN+rVV10 relaxations and elastic bands in our DFT code, with starts and steps from PET-MAD (96 atoms): 1,278 s on 8 vCPUs (Intel Xeon).", "a search for paths with PET-MAD, and its r²SCAN+rVV10 saddles in our DFT code, 2 runs (96 atoms): 1,574 to 4,515 s each on 16 vCPUs (AMD EPYC, AMD EPYC 9R45).", "r²SCAN+rVV10 single points in our DFT code, with a search for lower electronic states and Bader charges (96 atoms): 251 s on 16 vCPUs (AMD EPYC).", "the phases, bands and saddle relaxed again in r²SCAN, in our DFT code, with steps from PET-MAD (96 atoms): 640 s on 8 vCPUs (Intel Xeon).", "r²SCAN single points in our DFT code, with a search for lower electronic states (96 atoms): 187 s on 16 vCPUs (Intel Xeon).", "the phases, bands and saddle relaxed again in PBEsol, in our DFT code, with steps from PET-MAD (96 atoms): 521 s on 8 vCPUs (Intel Xeon).", "PBEsol single points in our DFT code, with a search for lower electronic states (96 atoms): 32 s on 16 vCPUs (AMD EPYC).", "the phases, bands and saddle relaxed again in LDA, in our DFT code, with steps from PET-MAD (96 atoms): 666 s on 8 vCPUs (Intel Xeon).", "LDA single points in our DFT code, with a search for lower electronic states (96 atoms): 56 s on 16 vCPUs (AMD EPYC).", "HSE06 single points in our DFT code, with a search for lower electronic states (96 atoms): 1,075 s on 16 vCPUs (AMD EPYC).", "r²SCAN+rVV10 single points in our DFT code, with a search for lower electronic states and Berry phases (96 atoms): 318 s on 16 vCPUs (Intel Xeon).", "r²SCAN single points in our DFT code, with a search for lower electronic states and Berry phases (96 atoms): 541 s on 16 vCPUs (AMD EPYC).", "PBEsol single points in our DFT code, with a search for lower electronic states and Berry phases (96 atoms): 49 s on 16 vCPUs (AMD EPYC).", "LDA single points in our DFT code, with a search for lower electronic states and Berry phases (96 atoms): 81 s on 16 vCPUs (AMD EPYC)."]}